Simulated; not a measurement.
{"formula": "Ba2YIrO6", "space_group": "Fm-3m", "property": "plasma frequency and Fermi velocity", "method": {"name": "r²SCAN", "program": "The DFT code and BoltzTraP2 26.3.1", "known_error": "In our tests on 28 metals, its plasma frequencies missed the measured ones by 13% in the median and were mostly too high, most of all in the magnets Fe and FeSn, at 1.7 and 2.6 times the measured."}, "notes": ["BoltzTraP2 interpolated the bands from 328 irreducible k-points. The sums over the Fermi surface are at 300 K, without spin–orbit coupling. The plasma frequency is Drude's, unscreened. All electrons are taken to have one mean free path λ, which isn't calculated. Correlations that make electrons heavier are left out.", "These are the figures of the magnetic order that is given, and can change much with that order.", "The remaining notes are on the crystal's structure and ground state.", "Without a U, r²SCAN can turn an insulating oxide or halide with moments into a metal.", "The magnetic orders were compared without spin–orbit coupling, which is strong on Ir, and can change which is lowest.", "r²SCAN can give a metal moments that are too large, or that the real one lacks, and can choose the wrong order."], "caution": "The crystal's structure or ground state is in some doubt; see the notes after the results.", "values": {"plasma_frequency_eV": 1.83, "rms_fermi_velocity_1e5_m_per_s": 2.42, "resistivity_times_mean_free_path_1e-16_ohm_m2": 38.4, "spin_polarisation_of_current_percent": -100}, "structure": {"cell": {"a": 8.355}, "sites": [["Ba", "8c", 0.25, 0.25, 0.25], ["Y", "4a", 0, 0, 0], ["Ir", "4b", 0.5, 0.5, 0.5], ["O", "24e", 0.2649, 0, 0]], "relaxed_in": "r²SCAN", "starting_structure": "a calculated one from the Materials Project"}, "ground_state": {"method": "r²SCAN", "program": "dft", "energy_above_hull_meV_per_atom": 0, "magnetic_order": "ferromagnetic"}, "notes_on_the_results": {"notes": ["The mean plasma frequency is 0.00 eV for the majority spin and 1.83 eV for the minority spin, which add in squares. In these sums the two spins have 0.00 and 0.32 states per eV and atom. With one relaxation time, the current's spin polarisation is 100%, in favour of the minority spin.", "The remaining notes are on the crystal's structure and ground state.", "The Ir ions lie on a symmetry axis and, by a rough count from the net moment, may have their d level partly filled. Uniform strains that split it led to no clearly lower state, but no run started from a Jahn–Teller distortion that alternates from ion to ion. So r²SCAN could have missed a gap that needs such a distortion, or an order of the orbitals or charges.", "By the formula's charges, its Ir has four 5d electrons, and in an octahedron spin–orbit coupling usually leaves such an ion with no moment (J = 0). So the real crystal may well have no moments on Ir, and no order of them. In our tests K₂OsBr₆ and Ba₂YIrO₆ kept their moments even with the coupling, though both are really non-magnetic (Warzanowski et al., doi:10.1103/PhysRevB.108.125120, 2023; and Hammerath et al., arXiv:1707.06027, 2017)."]}, "run_times": {"this_property": ["r²SCAN single point with band energies, 7 runs (10 atoms, 1,024 k-points, spin-polarised): from 6 s (bands at 29 k-points) to 17 s (bands at 320 k-points) on 16 vCPUs, summing to 83 s.", "BoltzTraP2, band interpolation and Boltzmann transport, 4 runs (10 atoms, 3 bands): from 3 s (29 irreducible k-points) to 5 s (328 irreducible k-points) on 4 vCPUs, summing to 16 s.", "Together these used 23 vCPU-minutes."]}}